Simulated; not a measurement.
{"title": "Diffusion of Y through Ti₂N, by Ti vacancies", "series": ["Guests in Ti₂N, on the Ti site", "Y in conducting nitrides, on a metal's site"], "method": "Plane-wave PAW DFT in our DFT code, in a neutral periodic cell of the ideal crystal, of fixed size, at 0 K, with no zero-point energy or spin–orbit coupling. The learned potential PET-MAD-S 1.6 proposed starting structures, and gives none of the values. r²SCAN relaxed them with quicker settings: a 2×2×2 k-mesh, a smearing of 0.2 eV, coarser grids, larger cores for a host's late metals, and plane waves that fade out around 390 eV. r²SCAN's energies are single points at those structures, on a 6×6×6 mesh (interpolated from a coarser one) with that cutoff at 510 eV and a search for lower electronic and magnetic states, and are extrapolated from a smearing of 0.1 eV to none. PBEsol, RPBE and optB86b-vdW gave single points on the coarse mesh, with spin only where r²SCAN has moments and with those structures stretched to each one's own lattice, and take r²SCAN's correction for the mesh.", "search": "The potential found 17 forms and tried 76 paths between them. r²SCAN then made 15 relaxations, screened the saddles that could matter by single points, and made 6 climbing-image elastic bands, from bent starts. No saddle's vibrations were calculated. The search allows one vacancy, within 5.2 Å of the guest, and at most one host atom on a wrong site, so it leaves out clusters of vacancies. This is diffusion through the perfect lattice, while in a real film grain boundaries are often much faster.", "definitions": "The migration barrier is the highest saddle of the lowest path found on which the guest can travel without end, over the defect's lowest form. The pair has to travel as a whole, so the vacancy must also get round the guest, or leave it and come back. A binding energy is positive where the two attract. The activation energies are the highest saddle over the lone guest on its site, with and without the cost of making the vacancy, and hold at low temperature while few guests are paired. But where a vacancy costs less than the binding energy, most guests on these sites are paired in equilibrium, so the one with equilibrium vacancies counts from the pair, and equals the migration barrier. Clusters aren't allowed for. A guest that prefers another sort of site has to pay that difference too. A removed host atom goes to a reservoir at either of two limits. Each is where the host meets that pure element (hexagonal close-packed Ti; N₂ gas) or, if that comes first, where the other element's vacancies cost nothing. Each method has its own limits, which are named as in r²SCAN. These are outer bounds, which ignore antisites, the host's other compounds and any that the guest would form. A relaxation volume is by how much the defect would swell the crystal at a fixed shape (which the bulk modulus also assumes), and directions are on the conventional cell's three axes.", "known_errors": "Against measurements, the main method's activation energies with equilibrium vacancies, taken at a pure element's chemical potential or midway between the two and not at these records' narrower limits, were 51% off on average (2.25 eV, and at worst 101% too high, for Mo in MoSi₂) for 10 cases in TiC, ZrC, NbC, NiAl, MoSi₂, TiSi₂, CoSi₂ and TiN, and 9 were too high. That misses our mark for the values. The other functionals erred alike. The cell's size and the search's limits explain a part. The rest, which wasn't tested, is probably that real samples are off stoichiometry, and diffuse by clusters of defects or along boundaries. So diffusion in a real film may be many decades faster. The barrier wasn't checked apart from the other terms. In tests, a final mesh 1.6 times as dense moved 9 barriers by 0.01 eV on average (0.4% of their size, and 0.03 eV at most), and 21 vacancies' formation energies by 0.03 eV on average (1.4% of their size, and 0.13 eV at most). Cells of twice the size moved 14 barriers by 0.09 eV on average (3.0% of their size, and 0.39 eV at most), and 12 vacancies' formation energies by 0.07 eV on average (2.3% of their size, and 0.29 eV at most). VASP in our DFT code's place moved 7 barriers by 0.01 eV on average (0.3% of their size, and 0.02 eV at most), and 4 vacancies' formation energies by 0.01 eV on average (0.3% of their size, and 0.02 eV at most). The search can miss a lower path or form. Of 53 routes that a test searched again, twice as hard and with other potentials, 4 ended with a saddle or a resting form over 0.1 eV lower, and 2 with one that much higher, by up to 23% of the barrier. Binding energies are less sure in proportion. The denser mesh moved 7 of them by 0.03 eV on average (9% of their size, and 0.06 eV at most), and the larger cells moved 10 by 0.04 eV (10%, and 0.14 eV at most).", "host": {"name": "Ti₂N", "structure": "anti-rutile", "space_group": "P4_2/mnm (136)", "r²SCAN lattice constants, Å": [4.935, 4.935, 3.023], "r²SCAN bulk modulus, GPa": 217, "supercell": "96 sites, at least 11.57 Å from their images", "formation energy, eV per atom": {"r²SCAN": -1.47, "PBEsol": -1.47, "RPBE": -1.18, "optB86b-vdW": -1.45}, "r²SCAN chemical potentials, in eV from the pure elements'": {"Ti-rich": {"Ti": 0.0, "N": -4.4}, "N-rich": {"Ti": -2.2, "N": 0.0}}}, "values": {"migration barrier, eV": {"r²SCAN": 2.47, "PBEsol": 2.42, "RPBE": 2.29, "optB86b-vdW": 2.33}, "vacancy's formation energy, eV": {"against pure Ti": {"r²SCAN": 3.86, "PBEsol": 4.1, "RPBE": 3.46, "optB86b-vdW": 3.94}, "Ti-rich": {"r²SCAN": 3.86, "PBEsol": 4.1, "RPBE": 3.46, "optB86b-vdW": 3.94}, "N-rich": {"r²SCAN": 1.66, "PBEsol": 1.89, "RPBE": 1.69, "optB86b-vdW": 1.76}}, "activation energy with equilibrium vacancies, eV": {"Ti-rich": {"r²SCAN": 5.96, "PBEsol": 6.15, "RPBE": 5.42, "optB86b-vdW": 5.91}, "N-rich": {"r²SCAN": 3.76, "PBEsol": 3.94, "RPBE": 3.65, "optB86b-vdW": 3.74}}, "binding energy of the lowest pair, eV": {"r²SCAN": 0.37, "PBEsol": 0.37, "RPBE": 0.34, "optB86b-vdW": 0.36}, "activation energy at a fixed concentration of vacancies, eV": {"r²SCAN": 2.1, "PBEsol": 2.06, "RPBE": 1.96, "optB86b-vdW": 1.97}, "r²SCAN binding energy of a pair 4.66 Å apart, partly with the quicker settings, eV": -0.02, "the path's highest hop that moves the guest": {"in which": "the guest moves 2.53 Å", "its top over the lowest pair, eV": {"r²SCAN": 1.05, "PBEsol": 0.97, "RPBE": 1.03, "optB86b-vdW": 0.94}}, "directions": "That barrier is for travel along [0 0 1] or any equivalent. A vacancy that goes further than 5.2 Å from the guest wasn't tried, and might open more directions at that barrier.", "migration barrier in all three dimensions (an upper bound), eV": {"r²SCAN": 2.6, "PBEsol": 2.56, "RPBE": 2.41, "optB86b-vdW": 2.45}, "agreement": "r²SCAN, PBEsol, RPBE and optB86b-vdW put the migration barrier from 2.29 to 2.47 eV, a spread of 7% of r²SCAN's value."}, "rates": {"about": "Each is log₁₀ of a rate in s⁻¹, as ν exp(−E/kT) with that functional's energy. ν is 5.5 THz, the frequency in a sine-shaped well of the limiting hop's r²SCAN height, length and mass. That leaves out the entropy and the number of equivalent hops, which can add two or more decades, and an error of 0.1 eV is 0.75 decades at 400 °C.", "one pair's passages over the highest saddle": {"100 °C": {"r²SCAN": -20.6, "PBEsol": -20.0, "RPBE": -18.2, "optB86b-vdW": -18.7}, "400 °C": {"r²SCAN": -5.7, "PBEsol": -5.4, "RPBE": -4.4, "optB86b-vdW": -4.7}, "800 °C": {"r²SCAN": 1.1, "PBEsol": 1.4, "RPBE": 2.0, "optB86b-vdW": 1.8}}}, "the lowest form, in r²SCAN": {"form": "The guest is on a site of Ti, 0.21 Å from its centre. Empty site: Ti (2.7 Å from the guest).", "guest's nearest atoms' distances, Å": {"N": [2.19, 2.25, 2.29]}, "guest's moment, μB": 0.0, "relaxation volume, Å³": 7.2, "atoms around the guest (x y z from it, Å)": "N -1.66 -1.42 0.16; N 1.09 1.24 -1.53; N 1.05 1.22 1.64; Ti -2.53 -0.39 -1.43; Ti -0.58 -2.36 1.67; Ti 2.61 -0.18 -1.46; Ti 2.02 2.22 0.08; Ti 2.53 -0.24 1.60; Ti 0.00 0.20 -3.01; Ti -2.55 -0.31 1.65; Ti -0.41 2.69 -1.45; Ti 0.01 0.20 3.13; Ti -0.42 2.68 1.61; Ti 2.01 -2.75 0.05"}, "the highest saddle, in r²SCAN": {"on a hop in which": "an atom of Ti moves 2.79 Å", "that atom's nearest atoms' distances, Å": {"N": [1.96, 2.26]}, "guest's nearest atoms' distances, Å": {"N": [2.2, 2.25, 2.26]}, "guest's moment, μB": 0.0, "relaxation volume, Å³": 8.2, "atoms around the guest (x y z from it, Å)": "N 1.23 0.96 1.55; N -1.43 -1.73 -0.07; N 1.22 0.94 -1.65; Ti 2.23 1.88 -0.04; Ti -0.25 2.38 -1.67; Ti -2.46 -0.75 1.46; Ti -2.41 -0.70 -1.60; Ti 0.18 -0.15 2.98; Ti -0.36 -2.66 1.44; Ti 2.67 -0.59 1.45; Ti -0.35 -2.64 -1.58; Ti 2.63 -0.58 -1.61; Ti 0.16 -0.15 -3.13; Ti -2.81 1.80 -0.09"}, "path": {"about": "Energies here are r²SCAN's with the quicker settings, over form A, which is the lowest with the final ones. These hops can be repeated without end, and each round advances the guest by 3.02 Å along [0 0 1] on average.", "forms": {"A": {"energy, eV": 0.0, "form": "The guest is on a site of Ti, 0.21 Å from its centre. Empty site: Ti (2.7 Å from the guest)."}, "B": {"energy, eV": 0.28, "form": "The guest is on a site of Ti, 0.07 Å from its centre. Empty site: Ti (4.9 Å from the guest)."}, "C": {"energy, eV": 0.08, "form": "The guest is on a site of Ti, 0.24 Å from its centre. Empty site: Ti (2.7 Å from the guest)."}, "D": {"energy, eV": 0.42, "form": "The guest is on a site of Ti, 0.06 Å from its centre. Empty site: Ti (5.0 Å from the guest)."}}, "hops": [{"from": "A", "to": "B", "in which": "an atom of Ti moves 2.8 Å", "top, eV": 2.24}, {"from": "B", "to": "A", "in which": "an atom of Ti moves 2.8 Å", "top, eV": 2.24}, {"from": "A", "to": "C", "in which": "the guest moves 2.53 Å", "top, eV": 1.04}, {"from": "C", "to": "D", "in which": "an atom of Ti moves 2.79 Å", "top, eV": 2.45}, {"from": "D", "to": "C", "in which": "an atom of Ti moves 2.79 Å", "top, eV": 2.45}, {"from": "C", "to": "A", "in which": "the guest moves 2.53 Å", "top, eV": 1.04}]}, "run_times": ["r²SCAN relaxation of the perfect supercell, in our DFT code (96 atoms): 59 s on 16 vCPUs (AMD EPYC).", "r²SCAN single points at the full cutoff, on the fine mesh with a search for lower electronic states, and on the coarse mesh, in our DFT code, 2 runs (95 to 96 atoms): 547 to 1,086 s each on 16 vCPUs (AMD EPYC, Intel Xeon).", "single points in PBEsol, RPBE, optB86b-vdW, in our DFT code, 2 runs (95 to 96 atoms): 85 to 91 s each on 8 vCPUs (AMD EPYC).", "relaxations of a reference crystal or molecule in each functional, in our DFT code, 8 runs (2 to 6 atoms): 7 to 43 s each on 8 vCPUs (AMD EPYC).", "a search for forms and paths with the learned potential PET-MAD-S 1.6, which only proposes structures (95 atoms): 822 s on 8 vCPUs (Intel Xeon).", "a stretch of the search for the lowest path, which is many r²SCAN relaxations and elastic bands, in our DFT code (95 atoms): 118 s on one H100.", "r²SCAN single points at the full cutoff, on the fine mesh with a search for lower electronic states, and on the coarse mesh, in our DFT code, 9 runs (95 to 96 atoms): 30 to 47 s each on one H100.", "single points in PBEsol, RPBE, optB86b-vdW, in our DFT code, 2 runs (95 to 96 atoms): 10 to 38 s each on one H100.", "a search for single sites' forms with the learned potential PET-MAD-S 1.6, which only proposes structures, 2 runs (95 to 96 atoms): 141 to 418 s each on 4 vCPUs (AMD EPYC).", "r²SCAN relaxations of one site, in our DFT code, 2 runs (95 to 96 atoms): 104 to 261 s each on 8 vCPUs (AMD EPYC, Intel Xeon Platinum 8488C)."]}